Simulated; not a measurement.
{"formula": "Rb2CaVF6", "space_group": "Fm-3m", "property": "magnetocrystalline anisotropy and orbital moments", "method": {"name": "r²SCAN with spin–orbit coupling, in the projected form, by second variation", "program": "dft", "known_error": "On insulators with first-row d³ or high-spin d⁵ ions in our tests, it missed the measured anisotropy by up to 0.35 meV per magnetic atom. On eight of those in the DFT code, second variation missed by up to 0.13 meV, which was half of that crystal's measured value, and gave the wrong sign for one with a tiny anisotropy. r²SCAN has no unique form for spins that can tilt. On 60 random magnets with small cells, in the DFT code but with older PAW data and coarser k-meshes, the spin–orbit part in its multicollinear form, which we trust less, differed from the projected form's by a median of 21%, and had the other sign for 6. In the projected form, second variation came within 10% of self-consistent runs for 56 of the 58 of those that had both."}, "notes": ["These values belong to the calculated collinear order, which may well not be the real one, and another order would have others.", "Spin–orbit coupling is added to the collinear state by second variation. In r²SCAN the spin moments within atomic spheres are V ±2.27 μB. This calculation leaves out the U, so its moments and gap differ from the ground state's. Without spin–orbit coupling, and on a rough k-mesh, the gap is about 2.1 eV.", "The anisotropy is for 0 K, and includes the dipolar energy. We haven't tested the orbital moments against measurements.", "The remaining notes are on the crystal's structure and ground state.", "In our tests on five chlorides and bromides, the gap in r²SCAN with a U was up to 1.5 eV too narrow. We have tested no fluoride, whose gap may be several eV too narrow.", "r²SCAN+U can choose the wrong magnetic order, or give one to a crystal that really has none."], "caution": "Some of these results are doubtful; see the notes after them.", "values": {"anisotropy_constant_MJ_per_m3": -0.0098, "anisotropy_energy_meV_per_magnetic_atom": -0.0098, "easy_plane_at_right_angles_to": "c", "direction_is_clear_of_the_known_error": false, "orbital_moments_μB": {"spins along c": {"V": -0.025}, "spins along a": {"V": -0.025}}}, "structure": {"cell": {"a": 8.62}, "sites": [["Rb", "8c", 0.25, 0.25, 0.25], ["Ca", "4a", 0, 0, 0], ["V", "4b", 0.5, 0.5, 0.5], ["F", "24e", 0.2581, 0, 0]], "relaxed_in": "r²SCAN+U (U = 1 eV on V)", "starting_structure": "a calculated one from the Alexandria database"}, "ground_state": {"method": "r²SCAN+U", "program": "dft", "energy_above_hull_meV_per_atom": 0, "magnetic_order": "antiferromagnetic", "kind_of_order_is_decided_in_this_method": false}, "notes_on_the_results": {"notes": ["In the calculated order, spins are opposed in 2/3 of the V–V pairs at 6.10 Å and in none at 8.62 Å. The real crystal's pattern can be another.", "The spins come out lying in the plane at right angles to c. Along c they cost 0.0098 meV per magnetic atom more, so K = −0.0098 MJ/m³. K is less than semilocal functionals usually miss by in an insulator, so which direction is easier isn't settled. The order has less symmetry than the crystal, and this is for the domain whose spins are reversed by the shortest step along [011] and kept by that along [110].", "In meV per magnetic atom, the energy along a less that along c is made of +0.0001 from spin–orbit coupling in second variation and −0.0098 from the dipolar fields between the atoms (without a sample's shape). Half the change in each element's spin–orbit energy is Rb +0.0000, Ca +0.0000, V +0.0001, F +0.0000. That splits what two elements cause together equally between them, and would add up to the first part if second order were exact.", "Orbital moments are means over a site's atoms, projected on orthogonalised (Löwdin) atomic orbitals, in second variation, and positive where parallel to the atom's spin.", "The dipolar part is summed over the spin density of the run without spin–orbit coupling. It leaves out each atom's field on itself, taking an atom to be all the points that lie nearest to it.", "In its projected form, r²SCAN sees the spin density only along the direction that is being tested, so a tilt of the spins away from that direction has no exchange field.", "By the DFT code's own check, second variation's spin–orbit part may be off even in sign, through terms of higher order in the coupling or too coarse a k-mesh.", "The finest k-mesh has 256 points, with a smearing of 0.05 eV. The directions are compared by their free energies at that smearing. The PAW data and the cutoff, of 627 eV, are the defaults of the DFT code.", "The remaining notes are on the crystal's structure and ground state.", "The magnetic order is undecided, since the lowest states are too close to rank with confidence.", "The gap depends on the order: in r²SCAN+U and on the same k-points, another state, with a net moment of 3.0 μB per formula unit, has a gap that is 0.09 eV narrower."]}, "run_times": {"this_property": ["r²SCAN single point (20 atoms, 32 k-points, spin-polarised): 12 s on 4 vCPUs (Intel Xeon).", "NumPy and SciPy, dipolar sum over the spin density: 11 s on 4 vCPUs (Intel Xeon).", "r²SCAN single point with force-theorem magnetic anisotropy, continued from the converged state, 2 runs (20 atoms, 32 k-points, spin-polarised): 71 s and 2.3 min (256-point k-mesh for the non-self-consistent bands) on 4 vCPUs (Intel Xeon).", "Together these used 15 vCPU-minutes."]}}